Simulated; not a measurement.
{"formula": "Ti3Rh4Au", "space_group": "R-3m", "property": "relaxed structure and formation energy", "method": {"name": "r²SCAN", "program": "dft", "known_error": "On alloys and other crystals with few anions or none in our tests, it missed measured formation enthalpies by 0.05 eV per atom and volumes by 1.5% on average. Its competing phases and elements may have used any of our builds. Put on one zero, their energies agreed within 0.13 meV per atom in nine of ten, but about one magnetic run in fifty ended in another state."}, "notes": ["A learned potential took the relaxation's first steps, and DFT finished it. No distortion of lower symmetry was looked for, except any that an order of spins or orbitals brings, so the crystal may be unstable against one.", "The values with spin–orbit coupling rest on a further run, with no atom moved. All the others leave it out.", "The hull is built from a list of measured and predicted phases of these elements, in the same method. Most of those were relaxed by a learned potential and then loosely by DFT, which in a few left the potential's cell as it was.", "In our tests the cohesive energies of 22 transition metals missed by 0.4 eV per atom on average, and a compound carries its elements' errors in proportion.", "The states at the Fermi level are averaged over about 0.1 eV.", "A label such as Ti1 counts that element's sites, in the structure's order.", "The formation energy is relative to ω-Ti (lower in r²SCAN than its usual form), fcc Rh and fcc Au.", "Our list of phases has no other structure of this formula, so none was compared."], "structure": {"cell": {"a": 4.367, "c": 21.577}, "sites": [["Ti", "3a", 0, 0, 0], ["Ti", "6c", 0, 0, 0.2424], ["Rh", "6c", 0, 0, 0.1129], ["Rh", "6c", 0, 0, 0.3682], ["Au", "3b", 0, 0, 0.5]], "relaxed_in": "r²SCAN", "before_relaxation": {"source": "a guess, made by putting other elements into another crystal's structure, and relaxing or resizing it with learned potentials", "space_group": "R-3m", "cell": {"a": 4.393, "c": 21.487}, "sites": [["Ti", "3a", 0, 0, 0], ["Ti", "6c", 0, 0, 0.2436], ["Rh", "6c", 0, 0, 0.1122], ["Rh", "6c", 0, 0, 0.3685], ["Au", "3b", 0, 0, 0.5]]}}, "values": {"formation_energy_eV_per_atom": -0.752, "energy_above_hull_meV_per_atom": 21, "cohesive_energy_eV_per_atom": 5.66, "band_gap_eV": 0.0, "states_at_fermi_level_per_eV_per_atom": 0.61, "unenhanced_sommerfeld_coefficient_mJ_per_K2_per_mol_of_atoms": 1.43, "density_g_per_cm3": 10.51, "volume_Å3_per_atom": 14.85, "magnetic_order": "none", "formation_energy_with_spin_orbit_eV_per_atom": -0.757, "band_gap_with_spin_orbit_eV": 0.0, "states_at_fermi_level_with_spin_orbit_per_eV_per_atom": 0.61, "dimensions_of_bonding": 3, "is_polar": false, "nearest_neighbours_Å": {"Ti–Rh": 2.44, "Rh–Au": 2.78}, "neighbours": {"Ti1": "8 Rh (2 at 2.44 and 6 at 2.63 Å) and 6 Ti at 3.19 Å", "Ti2": "8 Rh at 2.57 to 2.80 Å, 3 Au at 3.01 Å and 3 Ti at 3.19 Å", "Rh1": "5 Ti (1 at 2.44, 3 at 2.57 and 1 at 2.79 Å), 3 Au at 2.78 Å and 3 Rh at 3.03 Å", "Rh2": "7 Ti (3 at 2.63, 1 at 2.71 and 3 at 2.80 Å), 1 Au at 2.84 Å and 6 Rh (3 at 2.94 and 3 at 3.03 Å)", "Au": "8 Rh (6 at 2.78 and 2 at 2.84 Å) and 6 Ti at 3.01 Å"}, "lowest_mixture_of_other_formulas": [{"formula": "Ti3Rh5", "space_group": "Pbam", "share_of_atoms": 0.667, "formation_energy_eV_per_atom": -0.838, "structure_is_from": "the Materials Project"}, {"formula": "TiAu2", "space_group": "Cmcm", "share_of_atoms": 0.188, "formation_energy_eV_per_atom": -0.489, "structure_is_from": "our own calculations"}, {"formula": "Ti3Rh4", "space_group": "P-1", "share_of_atoms": 0.146, "formation_energy_eV_per_atom": -0.841, "structure_is_from": "our own calculations"}], "energy_above_that_mixture_meV_per_atom": 21}, "notes_on_the_results": {"notes": ["The relaxed crystal is itself among the listed phases, one built by analogy with a form of LiTi₃Rh₄.", "No lower state came from starting with parallel or opposed spins."]}, "run_times": {"relaxation_and_ground_state": ["The learned potential PET-MAD, first guess at the structure, which DFT may not use (8 atoms): 8 s on 4 vCPUs (AMD EPYC).", "r²SCAN single point, 10 runs: from 8 s (8 atoms, 256 k-points, light settings) to 23 s (16 atoms, 128 k-points, spin-polarised, light settings) on 4 vCPUs (AMD EPYC), summing to 2.3 min.", "r²SCAN single point, 2 runs (16 atoms, 128 k-points, spin-polarised, light settings): 12 to 16 s each on 16 vCPUs (AMD EPYC).", "r²SCAN relaxation (8 atoms, 392 k-points, 6 steps): 8 s on 16 vCPUs (AMD EPYC).", "r²SCAN single point with band energies (8 atoms, 392 k-points, bands at 180 k-points): 24 s on 4 vCPUs (AMD EPYC).", "r²SCAN single point with density of states (8 atoms, 196 k-points, 1,568-point k-mesh for the density of states): 18 s on 4 vCPUs (AMD EPYC).", "r²SCAN+SOC single point with density of states (8 atoms, 196 k-points, 1,568-point k-mesh for the density of states): 21 s on 16 vCPUs (AMD EPYC).", "Together these used 28 vCPU-minutes."]}}